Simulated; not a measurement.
{"formula": "Ba3PdBi", "space_group": "P2_1/m", "property": "magnetic ground state among collinear orders", "method": {"name": "r²SCAN+rVV10", "program": "dft", "known_error": "On metals with no moment on V to Ni or in an f shell in our tests, it told rightly whether a magnet has a net moment or is an antiferromagnet in 4 of 7, gave moments to 7 of 18 that have no magnetic order, and made weak magnets' moments several times too large. Its competing phases and elements may have used any of our builds. Put on one zero, their energies agreed within 0.13 meV per atom in nine of ten, but about one magnetic run in fifty ended in another state."}, "notes": ["The moments are spins alone, and a site's is that within a sphere whose radius is about 0.4 of its atom's shortest bond.", "A label such as Ba1 counts that element's sites, in the structure's order."], "caution": "Some of these results are doubtful; see the notes after them.", "structure": {"cell": {"a": 9.048, "b": 4.842, "c": 9.647, "beta": 95.25}, "sites": [["Ba", "2e", 0.093, 0.25, 0.3223], ["Ba", "2e", 0.2824, 0.25, 0.9612], ["Ba", "2e", 0.6349, 0.25, 0.3901], ["Pd", "2e", 0.1408, 0.25, 0.6461], ["Bi", "2e", 0.6177, 0.25, 0.7717]], "relaxed_in": "r²SCAN+rVV10", "starting_structure": "a calculated one from the Alexandria database"}, "values": {"magnetic_order": "antiferromagnetic", "kind_of_order_is_decided_in_this_method": true, "net_moment_μB_per_formula_unit": 0.0, "site_moments_μB": {"Ba1": [0.01, -0.01], "Ba2": [0.02, -0.02], "Ba3": [0.02, -0.02]}, "list_of_orders": [{"order": "the ground state's order (spins opposed in all of the Ba3–Ba3 pairs at 4.14 Å, all of the Ba2–Ba2 pairs at 4.60 Å and all at 5.85 Å)", "energy_meV_per_magnetic_atom": -10.2}, {"order": "spins opposed in none of the Ba3–Ba3 pairs at 4.14 Å, none of the Ba2–Ba2 pairs at 4.60 Å and all at 5.85 Å", "energy_meV_per_magnetic_atom": -9.5}, {"order": "spins opposed in all of the Ba3–Ba3 pairs at 4.14 Å, none of the Ba2–Ba2 pairs at 4.60 Å and none at 5.85 Å", "energy_meV_per_magnetic_atom": -4.7}, {"order": "parallel spins", "energy_meV_per_magnetic_atom": 0}]}, "ground_state": {"method": "r²SCAN+rVV10", "program": "dft", "energy_above_hull_meV_per_atom": 92}, "notes_on_the_results": {"notes": ["By their coarse meshes of k-points, the list's energies can be several meV off.", "Spins are opposed in all of the Ba3–Ba3 pairs at 4.16 Å and in none of the Ba2–Ba3 pairs at 4.29 Å. Each spin is spread over several atoms or lies between them. The spin density's absolute value adds up to 0.63 μB per formula unit, and the moments within atomic spheres, without their signs, to 0.06. The state that counts as parallel spins has a net moment of 0.40 μB per formula unit. DFT often gives a metal weak moments that the real one lacks, so this one's may not be real.", "This is the lowest state found from 22 collinear starts. The list's distances and energies, per magnetic atom, are from rougher runs with fewer k-points, on the structure relaxed from parallel spins. With the two compared states relaxed and with the full k-points, this state lies 12.0 meV per magnetic atom below parallel spins. Most of the moment lies outside the spheres of the atoms that count as magnetic, so these energies aren't couplings between those atoms' spins. The list leaves out the starts that lost their opposed spins, or that were compared only on other k-points, and some higher states. The atoms that count as magnetic here are 2/3 of the Ba.", "Its bands and formation energy have no values with spin–orbit coupling, since the run with it ended with other moments than the run without, which may or may not be the coupling's doing.", "The ground state leaves out spin–orbit coupling, which would change its few states at the Fermi level."]}}